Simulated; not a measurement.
{"formula": "Ca10Si3O12(SO4)3F2", "space_group": "P-6", "property": "infrared spectrum", "method": {"name": "r²SCAN, from the harmonic vibrations at Γ and the Born charges", "program": "dft", "known_error": "In our tests of r²SCAN on 200 measured infrared and Raman lines of 41 crystals, half of the frequencies were within 1.6% and nine in ten within 7%, soft ones worst, but no intensity was compared with a measurement."}, "notes": ["By symmetry, the optical modes are 24A′ + 16E″, seen in Raman spectra alone; 17A″, seen in infrared spectra alone; and 25E′, seen in both Raman and infrared spectra.", "Only a few kinds of bond are examined in naming a mode's motion, so it may also stretch others.", "The lines are at their harmonic, transverse frequencies, and a negative one is imaginary. Stability away from Γ wasn't calculated. Intensities are areas, averaged over directions and for a mole of the formula as it's written. A relative one has the largest as 100, and is null where symmetry forbids the line. Brackets give the direction of the field that is absorbed. Only the main shares of the kinetic energy are given.", "The remaining notes are on the crystal's structure and ground state.", "The gap in r²SCAN is typically 20 to 30% too narrow, by our tests."], "caution": "Some of these results are doubtful; see the notes after them.", "values": {"infrared_active_lines": 42, "strongest_line_cm-1": 913, "its_intensity_km_per_mol": 4089, "total_intensity_km_per_mol": 24976, "highest_polar_longitudinal_frequency_cm-1": 1189, "lines": [{"frequency_cm-1": -27, "symmetry": "E″", "relative_intensity": null, "raman_active": true, "kinetic_energy": "O 70%, Ca 26%"}, {"frequency_cm-1": 64, "symmetry": "A″ (∥ c)", "relative_intensity": 0, "raman_active": false, "kinetic_energy": "O 65%, F 26%"}, {"frequency_cm-1": 81, "symmetry": "A″ (∥ c)", "relative_intensity": 2, "raman_active": false, "kinetic_energy": "O 70%, F 26%", "motion": "turns SO₄ groups"}, {"frequency_cm-1": 83, "symmetry": "E′ (⊥ c)", "relative_intensity": 8, "raman_active": true, "kinetic_energy": "Ca 46%, O 40%"}, {"frequency_cm-1": 104, "symmetry": "E″", "relative_intensity": null, "raman_active": true, "kinetic_energy": "Ca 50%, O 46%"}, {"frequency_cm-1": 108, "symmetry": "E′ (⊥ c)", "relative_intensity": 2, "raman_active": true, "kinetic_energy": "Ca 46%, O 38%"}, {"frequency_cm-1": 119, "symmetry": "A′", "relative_intensity": null, "raman_active": true, "kinetic_energy": "O 61%, S 21%, Ca 17%", "motion": "shifts SO₄ groups"}, {"frequency_cm-1": 124, "symmetry": "E″", "relative_intensity": null, "raman_active": true, "kinetic_energy": "Ca 51%, O 33%"}, {"frequency_cm-1": 132, "symmetry": "A″ (∥ c)", "relative_intensity": 0, "raman_active": false, "kinetic_energy": "F 54%, O 27%"}, {"frequency_cm-1": 133, "symmetry": "E′ (⊥ c)", "relative_intensity": 1, "raman_active": true, "kinetic_energy": "O 45%, Ca 34%"}, {"frequency_cm-1": 144, "symmetry": "E″", "relative_intensity": null, "raman_active": true, "kinetic_energy": "O 44%, Ca 39%"}, {"frequency_cm-1": 148, "symmetry": "A′", "relative_intensity": null, "raman_active": true, "kinetic_energy": "Ca 54%, O 31%"}, {"frequency_cm-1": 152, "symmetry": "E′ (⊥ c)", "relative_intensity": 13, "raman_active": true, "kinetic_energy": "Ca 55%, O 32%"}, {"frequency_cm-1": 162, "symmetry": "A″ (∥ c)", "relative_intensity": 0, "raman_active": false, "kinetic_energy": "F 52%, Ca 38%"}, {"frequency_cm-1": 167, "symmetry": "E″", "relative_intensity": null, "raman_active": true, "kinetic_energy": "Ca 60%, O 35%"}, {"frequency_cm-1": 169, "symmetry": "A″ (∥ c)", "relative_intensity": 0, "raman_active": false, "kinetic_energy": "O 54%, Ca 28%"}, {"frequency_cm-1": 171, "symmetry": "E′ (⊥ c)", "relative_intensity": 8, "raman_active": true, "kinetic_energy": "O 59%, Ca 23%"}, {"frequency_cm-1": 172, "symmetry": "A′", "relative_intensity": null, "raman_active": true, "kinetic_energy": "O 54%, Ca 34%"}, {"frequency_cm-1": 180, "symmetry": "A″ (∥ c)", "relative_intensity": 1, "raman_active": false, "kinetic_energy": "Ca 72%, O 18%"}, {"frequency_cm-1": 182, "symmetry": "A′", "relative_intensity": null, "raman_active": true, "kinetic_energy": "O 43%, Ca 39%"}, {"frequency_cm-1": 202, "symmetry": "E″", "relative_intensity": null, "raman_active": true, "kinetic_energy": "O 55%, Ca 39%"}, {"frequency_cm-1": 203, "symmetry": "A″ (∥ c)", "relative_intensity": 8, "raman_active": false, "kinetic_energy": "O 50%, Ca 26%, S 16%"}, {"frequency_cm-1": 203, "symmetry": "A′", "relative_intensity": null, "raman_active": true, "kinetic_energy": "O 64%, Ca 30%"}, {"frequency_cm-1": 207, "symmetry": "E′ (⊥ c)", "relative_intensity": 29, "raman_active": true, "kinetic_energy": "Ca 48%, O 40%"}, {"frequency_cm-1": 214, "symmetry": "E″", "relative_intensity": null, "raman_active": true, "kinetic_energy": "O 67%, Ca 31%"}, {"frequency_cm-1": 215, "symmetry": "A′", "relative_intensity": null, "raman_active": true, "kinetic_energy": "O 53%, Ca 20%"}, {"frequency_cm-1": 218, "symmetry": "E′ (⊥ c)", "relative_intensity": 0, "raman_active": true, "kinetic_energy": "Ca 69%, O 22%"}, {"frequency_cm-1": 230, "symmetry": "A′", "relative_intensity": null, "raman_active": true, "kinetic_energy": "Ca 71%, O 22%"}, {"frequency_cm-1": 230, "symmetry": "E′ (⊥ c)", "relative_intensity": 7, "raman_active": true, "kinetic_energy": "Ca 50%, O 38%"}, {"frequency_cm-1": 241, "symmetry": "A′", "relative_intensity": null, "raman_active": true, "kinetic_energy": "O 68%, Ca 28%"}, {"frequency_cm-1": 241, "symmetry": "A″ (∥ c)", "relative_intensity": 1, "raman_active": false, "kinetic_energy": "O 71%, Ca 28%", "motion": "turns SO₄ groups"}, {"frequency_cm-1": 241, "symmetry": "E″", "relative_intensity": null, "raman_active": true, "kinetic_energy": "O 64%, Ca 31%"}, {"frequency_cm-1": 249, "symmetry": "E′ (⊥ c)", "relative_intensity": 19, "raman_active": true, "kinetic_energy": "Ca 53%, O 34%"}, {"frequency_cm-1": 250, "symmetry": "A″ (∥ c)", "relative_intensity": 13, "raman_active": false, "kinetic_energy": "Ca 59%, O 21%"}, {"frequency_cm-1": 256, "symmetry": "E″", "relative_intensity": null, "raman_active": true, "kinetic_energy": "O 57%, Ca 38%"}, {"frequency_cm-1": 270, "symmetry": "A′", "relative_intensity": null, "raman_active": true, "kinetic_energy": "Ca 51%, O 34%"}, {"frequency_cm-1": 271, "symmetry": "E′ (⊥ c)", "relative_intensity": 7, "raman_active": true, "kinetic_energy": "O 53%, Ca 42%"}, {"frequency_cm-1": 275, "symmetry": "A′", "relative_intensity": null, "raman_active": true, "kinetic_energy": "Ca 70%, O 25%"}, {"frequency_cm-1": 287, "symmetry": "E′ (⊥ c)", "relative_intensity": 7, "raman_active": true, "kinetic_energy": "F 40%, Ca 36%, O 20%"}, {"frequency_cm-1": 300, "symmetry": "A″ (∥ c)", "relative_intensity": 17, "raman_active": false, "kinetic_energy": "O 48%, Ca 38%"}, {"frequency_cm-1": 309, "symmetry": "A′", "relative_intensity": null, "raman_active": true, "kinetic_energy": "Ca 81%, O 17%"}, {"frequency_cm-1": 310, "symmetry": "E′ (⊥ c)", "relative_intensity": 20, "raman_active": true, "kinetic_energy": "F 45%, O 24%, Ca 20%"}, {"frequency_cm-1": 321, "symmetry": "E′ (⊥ c)", "relative_intensity": 22, "raman_active": true, "kinetic_energy": "F 70%, Ca 26%"}, {"frequency_cm-1": 323, "symmetry": "A″ (∥ c)", "relative_intensity": 15, "raman_active": false, "kinetic_energy": "O 66%, Ca 31%"}, {"frequency_cm-1": 324, "symmetry": "E″", "relative_intensity": null, "raman_active": true, "kinetic_energy": "O 69%, Ca 27%"}, {"frequency_cm-1": 336, "symmetry": "A′", "relative_intensity": null, "raman_active": true, "kinetic_energy": "Ca 87%"}, {"frequency_cm-1": 394, "symmetry": "E″", "relative_intensity": null, "raman_active": true, "kinetic_energy": "O 94%", "motion": "bends SiO₄ groups"}, {"frequency_cm-1": 416, "symmetry": "E′ (⊥ c)", "relative_intensity": 1, "raman_active": true, "kinetic_energy": "O 94%", "motion": "bends SiO₄ groups"}, {"frequency_cm-1": 418, "symmetry": "A″ (∥ c)", "relative_intensity": 2, "raman_active": false, "kinetic_energy": "O 94%", "motion": "bends SiO₄ groups"}, {"frequency_cm-1": 435, "symmetry": "A′", "relative_intensity": null, "raman_active": true, "kinetic_energy": "O 92%", "motion": "bends SiO₄ groups"}, {"frequency_cm-1": 450, "symmetry": "E″", "relative_intensity": null, "raman_active": true, "kinetic_energy": "O 99%", "motion": "bends SO₄ groups"}, {"frequency_cm-1": 470, "symmetry": "A″ (∥ c)", "relative_intensity": 0, "raman_active": false, "kinetic_energy": "O 98%", "motion": "bends SO₄ groups"}, {"frequency_cm-1": 476, "symmetry": "E′ (⊥ c)", "relative_intensity": 0, "raman_active": true, "kinetic_energy": "O 99%", "motion": "bends SO₄ groups"}, {"frequency_cm-1": 485, "symmetry": "A′", "relative_intensity": null, "raman_active": true, "kinetic_energy": "O 99%", "motion": "bends SO₄ groups"}, {"frequency_cm-1": 508, "symmetry": "E″", "relative_intensity": null, "raman_active": true, "kinetic_energy": "O 74%, Si 23%", "motion": "bends SiO₄ groups"}, {"frequency_cm-1": 515, "symmetry": "E′ (⊥ c)", "relative_intensity": 6, "raman_active": true, "kinetic_energy": "O 70%, Si 26%", "motion": "bends SiO₄ groups"}, {"frequency_cm-1": 523, "symmetry": "A″ (∥ c)", "relative_intensity": 19, "raman_active": false, "kinetic_energy": "O 76%, Si 18%", "motion": "bends SiO₄ groups"}, {"frequency_cm-1": 530, "symmetry": "A′", "relative_intensity": null, "raman_active": true, "kinetic_energy": "O 71%, Si 24%", "motion": "bends SiO₄ groups"}, {"frequency_cm-1": 549, "symmetry": "E′ (⊥ c)", "relative_intensity": 16, "raman_active": true, "kinetic_energy": "O 75%, Si 21%", "motion": "bends SiO₄ groups"}, {"frequency_cm-1": 554, "symmetry": "A′", "relative_intensity": null, "raman_active": true, "kinetic_energy": "O 75%, Si 20%", "motion": "bends SiO₄ groups"}, {"frequency_cm-1": 611, "symmetry": "E′ (⊥ c)", "relative_intensity": 5, "raman_active": true, "kinetic_energy": "O 74%, S 24%", "motion": "bends SO₄ groups"}, {"frequency_cm-1": 612, "symmetry": "E″", "relative_intensity": null, "raman_active": true, "kinetic_energy": "O 78%, S 21%", "motion": "bends SO₄ groups"}, {"frequency_cm-1": 614, "symmetry": "A′", "relative_intensity": null, "raman_active": true, "kinetic_energy": "O 76%, S 22%", "motion": "bends SO₄ groups"}, {"frequency_cm-1": 617, "symmetry": "A″ (∥ c)", "relative_intensity": 5, "raman_active": false, "kinetic_energy": "O 80%, S 18%", "motion": "bends SO₄ groups"}, {"frequency_cm-1": 643, "symmetry": "E′ (⊥ c)", "relative_intensity": 6, "raman_active": true, "kinetic_energy": "O 78%, S 21%", "motion": "bends SO₄ groups"}, {"frequency_cm-1": 644, "symmetry": "A′", "relative_intensity": null, "raman_active": true, "kinetic_energy": "O 78%, S 21%", "motion": "bends SO₄ groups"}, {"frequency_cm-1": 851, "symmetry": "A′", "relative_intensity": null, "raman_active": true, "kinetic_energy": "O 99%", "motion": "stretches Si–O symmetrically"}, {"frequency_cm-1": 855, "symmetry": "E′ (⊥ c)", "relative_intensity": 3, "raman_active": true, "kinetic_energy": "O 99%", "motion": "stretches Si–O symmetrically"}, {"frequency_cm-1": 893, "symmetry": "E″", "relative_intensity": null, "raman_active": true, "kinetic_energy": "O 57%, Si 43%", "motion": "stretches Si–O antisymmetrically"}, {"frequency_cm-1": 895, "symmetry": "A″ (∥ c)", "relative_intensity": 73, "raman_active": false, "kinetic_energy": "O 57%, Si 43%", "motion": "stretches Si–O antisymmetrically"}, {"frequency_cm-1": 913, "symmetry": "E′ (⊥ c)", "relative_intensity": 100, "raman_active": true, "kinetic_energy": "O 57%, Si 42%", "motion": "stretches Si–O antisymmetrically"}, {"frequency_cm-1": 919, "symmetry": "A′", "relative_intensity": null, "raman_active": true, "kinetic_energy": "O 58%, Si 42%", "motion": "stretches Si–O antisymmetrically"}, {"frequency_cm-1": 936, "symmetry": "E′ (⊥ c)", "relative_intensity": 5, "raman_active": true, "kinetic_energy": "O 56%, Si 44%", "motion": "stretches Si–O antisymmetrically"}, {"frequency_cm-1": 974, "symmetry": "A′", "relative_intensity": null, "raman_active": true, "kinetic_energy": "O 56%, Si 43%", "motion": "stretches Si–O antisymmetrically"}, {"frequency_cm-1": 1001, "symmetry": "A′", "relative_intensity": null, "raman_active": true, "kinetic_energy": "O 98%", "motion": "stretches S–O symmetrically"}, {"frequency_cm-1": 1002, "symmetry": "E′ (⊥ c)", "relative_intensity": 3, "raman_active": true, "kinetic_energy": "O 99%", "motion": "stretches S–O symmetrically"}, {"frequency_cm-1": 1106, "symmetry": "E′ (⊥ c)", "relative_intensity": 82, "raman_active": true, "kinetic_energy": "O 57%, S 43%", "motion": "stretches S–O antisymmetrically"}, {"frequency_cm-1": 1123, "symmetry": "A′", "relative_intensity": null, "raman_active": true, "kinetic_energy": "O 57%, S 42%", "motion": "stretches S–O antisymmetrically"}, {"frequency_cm-1": 1146, "symmetry": "E″", "relative_intensity": null, "raman_active": true, "kinetic_energy": "O 57%, S 43%", "motion": "stretches S–O antisymmetrically"}, {"frequency_cm-1": 1151, "symmetry": "A″ (∥ c)", "relative_intensity": 48, "raman_active": false, "kinetic_energy": "O 57%, S 43%", "motion": "stretches S–O antisymmetrically"}, {"frequency_cm-1": 1164, "symmetry": "E′ (⊥ c)", "relative_intensity": 32, "raman_active": true, "kinetic_energy": "O 55%, S 44%", "motion": "stretches S–O antisymmetrically"}, {"frequency_cm-1": 1191, "symmetry": "A′", "relative_intensity": null, "raman_active": true, "kinetic_energy": "O 55%, S 44%", "motion": "stretches S–O antisymmetrically"}]}, "structure": {"cell": {"a": 9.408, "c": 6.916}, "sites": [["Ca", "2g", 0, 0, 0.2243], ["Ca", "2h", "1/3", "2/3", 0.227], ["Ca", "3j", 0.4224, 0.0857, 0], ["Ca", "3k", 0.4308, 0.3462, 0.5], ["Si", "3j", 0.056, 0.6959, 0], ["S", "3k", 0.0433, 0.3003, 0.5], ["O", "3j", 0.1928, 0.1606, 0], ["O", "3j", 0.197, 0.453, 0], ["O", "3k", 0.074, 0.8677, 0.5], ["O", "3k", 0.1623, 0.4779, 0.5], ["O", "6l", 0.0014, 0.5788, 0.1922], ["O", "6l", 0.3153, 0.0644, 0.3288], ["F", "1e", "2/3", "1/3", 0], ["F", "1f", "2/3", "1/3", 0.5]], "relaxed_in": "r²SCAN", "starting_structure": "a calculated one from the Materials Project"}, "ground_state": {"method": "r²SCAN", "program": "dft", "energy_above_hull_meV_per_atom": 11, "magnetic_order": "none"}, "notes_on_the_results": {"notes": ["The second strongest line, at 1106 cm⁻¹, is 82% as strong as the strongest, so a small error could make them change places.", "The Born charges, as means over directions and each element's atoms, are 2.44 for Ca, 2.89 for Si, 3.51 for S, −1.71 for O and −1.28 for F. A line's dipole needn't follow from the mean Born charges, since their principal values run from −2.67 to −1.07 for O and from −1.57 to −0.74 for F.", "The lowest vibration at Γ, at 27i cm⁻¹, is too near zero to tell whether the crystal would distort."]}, "run_times": {"this_property": ["r²SCAN DFPT Γ-point phonons, permittivity and Born charges with their ground state (42 atoms, 36 k-points, further k-points of its own for the field's response): 3.2 min on 16 vCPUs (AMD EPYC)."]}}